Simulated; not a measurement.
{"formula": "Zn8TeSe7", "space_group": "F-43m", "property": "point defect", "of": {"defect": "N on Se's site", "site": ["Se", "24g", 0.5005, 0.25, 0.25]}, "method": {"name": "HSE06 supercell at one k-point, with the atoms relaxed from where r²SCAN left them after a search in PBEsol, and corrected for its size, with r²SCAN's changes of energy in a larger supercell of 128 atoms", "program": "VASP 6.6.1, with our DFT code for the band gap and the permittivities, and pydefect 0.10.1 for the correction", "known_error": "Only two deep acceptors' levels were checked, which were 0.06 and 0.13 eV deeper than measured; those tests had no larger supercell and no relaxation in the hybrid."}, "notes": ["Only the nearest neighbours are listed, so longer bonds may be left out. An element's sites are numbered in the order in which the structure lists them.", "A shallow level's depth isn't the hybrid's own, since the model takes its mass and permittivity from the study in r²SCAN.", "The remaining notes are on the crystal's structure and ground state.", "The gap in r²SCAN is typically 20 to 30% too narrow, by our tests.", "With spin–orbit coupling a gap in r²SCAN is usually too narrow, so it needn't be nearer the real one than the gap without."], "caution": "Some of these results are doubtful; see the notes after them.", "structure": {"cell": {"a": 11.449}, "sites": [["Zn", "16e", 0.1299, 0.1299, 0.1299], ["Zn", "16e", 0.6247, 0.6247, 0.6247], ["Te", "4a", 0, 0, 0], ["Se", "4b", 0.5, 0.5, 0.5], ["Se", "24g", 0.5005, 0.25, 0.25]], "relaxed_in": "r²SCAN", "starting_structure": "an ordered model of a disordered alloy, made by putting other elements into a structure from the Materials Project or the Crystallography Open Database and relaxing it with the learned potential PET-OMat"}, "values": {"host_band_gap_eV": 2.12, "stable_charges": [0, -1], "transition_levels": [{"charges": "0/-1", "above_valence_band_eV": 0.1, "below_conduction_band_eV": 2.02, "kind": "shallow acceptor"}]}, "ground_state": {"method": "r²SCAN", "program": "our DFT code", "energy_above_hull_meV_per_atom": 13, "magnetic_order": "none"}, "notes_on_the_results": {"notes": ["Charges from +1 to −1 were calculated, in a supercell of 64 atoms whose images lie 11.4 Å apart. There, at one mean-value k-point, away from Γ, VASP relaxed 21 defect structures with PBEsol, and then, with r²SCAN, the best at each charge that the defect held. A relaxation stops, often at its first step in the second functional, once it is predicted to gain under 4 meV more in the first or 8 meV in the second, and that gain is counted. One that runs out of steps may have up to 50 meV left. The size correction (after Kumagai and Oba) uses a static permittivity of 9.7. Each of two sites of Se had its own search through the charges. The numbers here are for the site Se2, on which the defect costs least in r²SCAN, to within 0.05 eV, at a charge of −1.", "VASP then relaxed the perfect cell and three of the defect's structures in HSE06, on the same lattice. The perfect cell's atoms hardly moved. The valence-band top is the perfect cell's highest level, moved by r²SCAN's step from its k-point to the true top, and the gap of 2.1 eV is HSE06's by our DFT code. These values leave out spin–orbit coupling, which narrows the ground state's gap by 0.16 eV.", "With r²SCAN, VASP also relaxed the states that are stable or nearly so in a larger supercell, of 128 atoms whose images lie 16.2 Å apart, and corrected them likewise. That changed their energies by −0.06 eV at −1. HSE06 wasn't run in that cell, and its energies at those charges are given the same changes.", "As the Fermi level rises through the gap, the defect's charge goes from 0 to −1. (0/−1) is shallow: no deeper state of its hole was found, and a hydrogen-like model with a calculated band mass of 0.7 free-electron masses binds it by roughly 0.1 eV. No positive state was found to be stable in the gap (though the crossing (+1/−1) lies only 0.18 eV inside the valence band).", "Counting from the valence-band top, the study from r²SCAN's energies, in the same gap, has (0/−1) shallow, about 0.1 eV from the valence-band top by a hydrogen-like model.", "At a charge of −1, it has 4 Zn at 1.98 Å, where Se had 4 Zn at 2.45 to 2.48 Å.", "At a charge of +1 it can rearrange, but the best such structure that was found misses being stable by 0.45 eV where it comes nearest: it has 3 Zn at 1.99 to 2.04 Å and 1 Se at 2.00 Å, where Se had 4 Zn at 2.45 to 2.48 Å, and lies 1.2 Å off the site, and one Se atom has moved 1.0 Å towards the defect's site.", "In HSE06 some of the charge is in a band at a charge of 0, so that state is left out.", "The defect's own relaxation in HSE06 gained 0.01 eV at +1 and 0.00 eV at −1.", "The levels on the other site are only for information, and are from r²SCAN's energies in the first supercell, counted from HSE06's valence-band top. On Se1 it costs 0.08 eV more in mid-gap, and has (0/−1) shallow, about 0.1 eV from the valence-band top by a hydrogen-like model.", "These further numbers aren't settled. A state at a charge of 0 isn't counted, since some of the charge is in a band. If it is counted, then by HSE06's own states, at +1, 0 and −1, (0/−1) lies 0.11 eV above the valence-band top. The energy of so spread a hole depends on the cell. At its one k-point, the perfect crystal's highest filled level lies 0.13 eV below the valence-band top, and the hole gains up to 0.09 eV by exchange with itself."]}, "run_times": {"this_property": ["Our DFT code, r²SCAN single point (16 atoms, 3×3×3 k-mesh): 9 s on 4 vCPUs (Intel Xeon 6975P-C).", "Our DFT code, HSE06 single point with band energies (16 atoms, 3×3×3 k-mesh, bands at 1 k-point): 46 s on 16 vCPUs (AMD EPYC).", "Our DFT code, r²SCAN single point with band energies (16 atoms, 4×4×4 k-mesh, bands at 4 k-points): 11 s on 4 vCPUs (AMD EPYC).", "Our DFT code, r²SCAN DFPT Γ-point phonons, permittivity and Born charges with their ground state (16 atoms, 4×4×4 k-mesh, 4×4×4 k-mesh for the density and further k-points of its own for the field's response): 81 s on 16 vCPUs (AMD EPYC).", "pydefect, finite-size charge corrections, 21 runs: 2 to 5 s each on 4 vCPUs, summing to 49 s.", "Its runs, timed or not, include those on the perfect crystal, and the semilocal search for the defect's structures."]}}